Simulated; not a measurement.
{"formula": "PbSnS3", "space_group": "Pnma", "property": "vacancy", "of": {"defect": "Sn vacancy", "charge": 0}, "method": {"name": "r²SCAN+rVV10 supercell, relaxed in a fixed cell", "program": "dft", "known_error": "In 25 pure metals the vacancy's energy was 0.3 eV from the measured one on average and up to 1.1 eV off, and five vacancies other than O's in compounds with a gap were 0.2 to 1.1 eV too low; no alloy or metallic compound was checked, and of magnetic compounds only two oxides, whose O vacancies were 0.3 and 0.9 eV too high."}, "notes": ["It is in a supercell of 80 atoms that repeats every 11.6 Å.", "In the compound the chemical potential of Sn is at most its element's, and wherever it is lower, the vacancy costs less by as much.", "Only the neutral defect was calculated, though in a crystal with a gap a charged one may cost less.", "The values leave out spin–orbit coupling."], "caution": "Some of these results are doubtful; see the notes after them.", "values": {"formation_energy_with_its_atom_put_in_its_element_eV": 3.38, "element_as": "grey Sn (space group Fd-3m)", "change_of_net_moment_muB": 0.0}, "structure": {"cell": {"a": 8.783, "b": 3.811, "c": 14.06}, "sites": [["Pb", "4c", -0.0054, 0.25, 0.1729], ["Sn", "4c", 0.1683, 0.25, 0.552], ["S", "4c", 0.0181, 0.25, 0.3947], ["S", "4c", 0.1598, 0.25, 0.9928], ["S", "4c", 0.2852, 0.25, 0.7132]], "relaxed_in": "r²SCAN+rVV10", "starting_structure": "a calculated one from the Materials Project"}, "ground_state": {"method": "r²SCAN+rVV10", "program": "dft", "energy_above_hull_meV_per_atom": 0, "magnetic_order": "none"}, "notes_on_the_results": {"notes": ["With no atom moved, it would take 6.61 eV in a run without spin, and perhaps far less with spin. In the unrelaxed cell, electrons or holes crowd the bands, for which our own rough estimate has taken 0.26 eV off. Without such corrections, relaxing gains 3.48 eV.", "Relaxing moves the nearest atoms: 6 S by between 1.80 Å inwards and 0.27 Å outwards. That counts only the distance from the site, and the whole move is up to 2.31 Å. The distances that shorten by 0.4 Å or more, to under 3.6 Å, are 1 S–S from 3.81 to 2.07 Å, 1 S–S from 3.67 to 2.10 Å, 1 S–S from 3.68 to 3.11 Å and 1 S–S from 5.19 to 3.34 Å.", "The crystal's gap in r²SCAN+rVV10 is 1.20 eV, and the vacancy leaves no level deep in it, and no free electrons or holes. Its filled levels lie up to about 0.2 eV above the valence band.", "A learned potential (PET-OMat) gave DFT its first guess. It also pushed the atoms around this vacancy to look for other minima, and the lowest that it reached in that way led DFT to a higher form. Ten further starting structures for DFT had a new bond or two between the vacancy's anions, or one anion moved into the empty site. One of the second kind gave the lowest form. Also relaxed: the same site from a pushed guess, 0.26 eV higher (its largest move is S's 2.36 Å and its shortest new contact is S–S at 2.07 Å); the same site from a starting structure with bonded anions, 0.31 eV higher (its largest move is S's 2.18 Å and its shortest new contact is S–S at 2.08 Å); the same site from a starting structure with an anion in the empty site, 0.87 eV higher (its largest move is S's 1.87 Å and its shortest new contact is S–S at 2.10 Å); the same site from the undistorted crystal, 0.89 eV higher; the same site from a starting structure with bonded anions, 1.15 eV higher; the same site from a starting structure with bonded anions, 1.23 eV higher; the same site from a starting structure with bonded anions, 1.35 eV higher; the same site from a starting structure with bonded anions, 1.65 eV higher; the same site from a starting structure with bonded anions, 1.71 eV higher.", "The remaining notes are on the crystal's structure and ground state.", "Learned potentials relaxed some other structures of this formula and put them higher, and DFT didn't calculate them, so one may still be lower.", "Spin–orbit coupling narrows the gap in r²SCAN+rVV10 little, if at all. In our tests on such compounds of Pb, Bi or Po, that gap was typically 20 to 30% narrower than HSE06's, which may itself be too wide."]}, "run_times": {"this_property": ["The learned potential PET-OMat, relaxations of a supercell with a vacancy (79 atoms, 1 defect position): 1.8 min on 16 vCPUs (AMD EPYC).", "r²SCAN+rVV10 relaxation in a fixed cell, 15 runs (4 k-points): from 37 s (79 atoms, 8 steps) to 2.6 min (79 atoms, spin-polarised, 10 steps) on 16 vCPUs, summing to 17 min.", "r²SCAN+rVV10 single point, 26 runs (79 atoms): from 17 s (4 k-points) to 56 s (4 k-points, spin-polarised) on 16 vCPUs (AMD EPYC), summing to 17 min.", "r²SCAN+rVV10 single point (20 atoms, 32 k-points): 18 s on 4 vCPUs (AMD EPYC).", "Together these used 9.6 vCPU-hours.", "Its runs, timed or not, include those on the perfect crystal, but not any shared ones behind its element's energy."]}}